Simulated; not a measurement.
{"material": "amorphous Ge₄₃Se₄₀Te₁₇", "nominal_atomic_percent": {"Ge": 43.0, "Se": 40.0, "Te": 17.0}, "how_its_cells_were_made": "A learned potential (a NEP) cooled 6 melts of about 100 atoms (starting temperature 1200 K) at 0.7 K/ps, under 0.3 GPa, and another, PET-MAD, annealed them. VASP, in r²SCAN+rVV10 without spin, then relaxed each glass's atoms and volume at 0 K. The melts were cooled under a load, which was chosen to bring six trial glasses near their measured densities. So fast a quench leaves more disorder than a real glass has, and the composition may really crystallise or unmix.", "cell": "Number 2 of 6. One cell's values scatter about the glass's.", "atoms_in_the_cell": {"Ge": 43, "Se": 40, "Te": 17}, "structure": {"method": "A learned potential's quench, last relaxed in r²SCAN+rVV10 by our DFT code.", "cubic_cell_side_angstrom": 14.401, "positions_angstrom": {"Ge": [[3.35, 8.97, 6.09], [5.72, 3.62, 6.14], [4.69, 11.27, 8.7], [9.32, 9.37, 6.32], [4.24, 14.27, 6.72], [8.28, 11.26, 3.52], [5.51, 3.46, 9.67], [4.02, 6.6, 9.69], [7.17, 1.54, 9.16], [14.22, 8.61, 9.46], [10.24, 7.21, 10.21], [2.52, 8.31, 13.57], [13.39, 2.85, 13.67], [0.26, 11.19, 0.9], [8.58, 3.86, 11.3], [1.97, 13.05, 3.87], [2.48, 2.04, 4.96], [1.38, 4.97, 14.28], [7.82, 13.22, 5.15], [6.28, 13.64, 11.97], [2.25, 8.43, 9.91], [4.96, 0.91, 4.05], [11.09, 4.14, 4.38], [5.45, 1.92, 13.93], [12.82, 0.66, 10.94], [8.52, 6.34, 2.13], [12.91, 13.52, 14.08], [1.54, 12.97, 6.68], [7.09, 13.51, 1.29], [2.53, 5.42, 6.16], [11.69, 11.65, 8.23], [7.23, 7.47, 3.98], [4.68, 6.56, 1.64], [5.09, 10.19, 10.9], [12.07, 6.76, 6.56], [0.35, 13.17, 9.1], [11.57, 7.79, 13.16], [12.21, 12.75, 4.09], [8.18, 7.98, 13.17], [5.91, 10.35, 6.68], [14.33, 7.39, 7.28], [9.27, 3.92, 7.45], [13.7, 1.4, 4.69]], "Se": [[4.3, 8.73, 0.66], [5.1, 3.28, 3.76], [5.89, 8.01, 10.71], [11.47, 6.66, 4.32], [7.97, 7.42, 6.23], [12.3, 2.91, 11.55], [4.96, 6.69, 4.01], [4.36, 6.97, 7.24], [0.75, 0.34, 10.96], [4.34, 0.51, 12.18], [11.1, 8.69, 7.73], [2.41, 6.21, 12.48], [8.68, 3.92, 5.19], [8.73, 11.84, 1.2], [6.68, 5.64, 0.72], [1.38, 2.71, 13.49], [14.27, 14.06, 3.1], [4.91, 12.55, 1.17], [1.61, 10.88, 2.8], [2.49, 10.18, 8.19], [6.53, 9.63, 3.32], [9.47, 1.81, 8.53], [5.39, 12.42, 5.37], [0.82, 12.94, 13.79], [6.42, 11.31, 12.54], [3.38, 3.11, 7.0], [2.84, 5.03, 1.78], [11.56, 13.43, 12.16], [12.29, 11.65, 1.02], [7.38, 0.51, 3.14], [1.09, 8.12, 5.38], [0.75, 0.96, 6.57], [7.6, 0.44, 13.7], [10.26, 10.08, 4.26], [6.42, 1.17, 6.82], [12.43, 1.23, 0.73], [4.02, 13.47, 9.14], [9.68, 5.94, 12.52], [2.72, 10.01, 11.82], [7.68, 13.78, 10.09]], "Te": [[7.59, 5.2, 9.1], [6.02, 4.1, 12.25], [11.22, 0.84, 4.93], [0.39, 3.67, 4.14], [12.37, 0.02, 8.47], [10.02, 9.53, 11.7], [13.19, 5.15, 0.48], [12.94, 6.78, 10.82], [0.98, 5.29, 8.35], [11.73, 4.54, 7.88], [0.06, 8.79, 14.29], [9.68, 8.39, 1.03], [13.58, 11.56, 6.2], [8.26, 11.22, 7.73], [9.96, 4.2, 1.88], [13.42, 10.99, 10.29], [3.42, 0.09, 1.93]]}}, "density": {"method": "The volume that VASP's r²SCAN+rVV10 gave after the learned potential's quench.", "known_error": "It was about 4% under the measured density in 32 chalcogenide glasses and films.", "g_per_cm3": 4.7}, "thermal_conductivity": {"method": "Calculated by the harmonic theory of Allen and Feldman, in r²SCAN+rVV10 without spin, by our plane-wave PAW DFT code. That relaxed the cell's atoms again at its volume, to 0.003 eV/Å, and found its force constants by perturbation theory, at 300 eV and Γ. They were interpolated to 4×4×4 wavevectors, with the long-ranged forces of the Born charges. A mode's diffusivity sums its couplings to the others by the heat flux, and we gave that sum's delta function a Gaussian's standard deviation of 0.39 meV, which is four spacings of the lower half of the modes. The modes have Bose–Einstein statistics, and the structure is frozen at every temperature. Anharmonicity, the long free paths of sound waves, any electrons' heat and a film's interfaces are left out.", "known_error": "It usually reads low, and it failed its check on changes. For about 35 chalcogenide glasses and films at room temperature, it gave a median of about 0.75 of the measured value, and 0.6 to 1.15 for eight in ten. Most bulk selenides read about 0.7, as did Ge₂Sb₂Te₅, the best-measured film, while one laboratory's films and two Te-rich glasses mostly read high. It followed the changes among bulk Ge–Ga–Se glasses, but among like tellurides it did worse than assuming none. Other temperatures are unchecked, and many such glasses soften or crystallise below 600 K.", "at_300_k_w_per_m_k": 0.148, "along_x_y_and_z_at_300_k_w_per_m_k": [0.132, 0.156, 0.157], "by_temperature_w_per_m_k": {"100 K": 0.133, "150 K": 0.142, "200 K": 0.145, "250 K": 0.147, "300 K": 0.148, "400 K": 0.149, "500 K": 0.15, "600 K": 0.15}}, "dielectric_response": {"method": "Perturbation theory in r²SCAN+rVV10 by our DFT code, on one shifted k-point, with the ions' part from the harmonic modes at Γ. One soft mode can dominate that part in a cell.", "known_error": "These weren't checked against measurements, and defect levels in a quenched cell's gap can inflate them. In 99 chalcogenide cells the electronic constant was a median 6% above that of a method in VASP, and the static one 9%.", "electronic_dielectric_constant": 9.94, "static_dielectric_constant": 16.9, "mean_born_charges_e": {"Ge": 2.13, "Se": -1.74, "Te": -1.29}}, "run_times": ["r²SCAN+rVV10 relaxation, perturbation theory with a field and Allen–Feldman sums in our DFT code (100 atoms): 1,089 s on 16 vCPUs (AMD EPYC)."]}